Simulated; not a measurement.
{"material": "amorphous Dy₀.₉Zr₀.₁O₁.₅₅ on GaN", "family": "amorphous insulators on GaN and silicon carbide", "design": {"channel": "GaN", "host": "Dy", "guest": "Zr", "share": 0.1, "nitrogen": 0}, "what": "one periodic stack of amorphous Dy₀.₉Zr₀.₁O₁.₅₅ and GaN(0001), with two interfaces", "formula": "Dy36Ga120Zr4H18N120O71", "method": "Quenched from the melt with the learned potential PET-MAD, and partly relaxed in r²SCAN (our DFT code) with the channel's inner planes held. The barriers use this stack's line-up, HSE06 edges for the channel, and dielectric-dependent PBE0 edges for the vibrating glass. The channel is two mirrored halves, whose backs are capped with hydrogen and face each other across a gap.", "check_against_measurements": {"summary": "Barriers for holes were compared with 18 photoemission values from three groups, mostly of simple oxides on GaN. A change of insulator within one group's values was 0.63 eV off, against 1.03 eV for predicting no change, but among the metal oxides alone it was hardly better than predicting no change. Barriers for electrons failed the same check (1.6 eV off, no better than no change), and oxynitrides, the interface's own dipole and the other properties are unchecked.", "properties": {"barrier for holes": {"bar": "missed, with an error in a change of 0.63 eV, where 0.5 was allowed and predicting no change gives 1.03", "least_change_taken_as_resolved": "0.65 eV"}}, "failed": {"barrier for electrons": "an error in a change of 1.63 eV, against a bar of 0.50 and 1.60 for predicting no change"}}, "known_limit": "Against 12 measured cases on GaN and SiC, ten of this method's conduction edges were within about 0.8 eV, as often high as low. MgO's was about 3 eV too low, and that of an oxide of Al and Ti 1.5 eV too high. So a change in the barrier for electrons between insulators was no better than predicting none. Where our DFT code holds a lanthanide's 4f shell in the core, it uses pslibrary's PAW files with an added f projector. That projector was set by agreement with VASP, so a repeat in VASP isn't wholly independent.", "caveats": ["The learned potential treated Dy as Y. DFT has Dy with its 4f shell in the core, so the edges leave out any 4f levels.", "By our own rule, a cell is partly crystallised if its cations' strongest Bragg peak is over half a perfect crystal's. Glassy ones have 0.15 to 0.4 of it, and some lie between.", "The hybrid's gaps of these glasses can miss those of real films by about 2 eV either way. Silica's is 9.9 eV against a measured 8.9 (Afanas'ev and Stesmans, 2000), and MgO's barriers on GaN are 2.3 eV for holes and 0.1 for electrons, against a measured 1.2 and 2.8 (Supardan and colleagues, 2019)."], "quench_ps": 13.8, "partly_crystallised": false, "strongest_bragg_peak_of_the_cations": 0.317, "barriers_ev": {"electrons": 1.265, "holes": 0.921}, "r2scan_gap_at_one_k_point_ev": 2.29, "largest_force_left_ev_angstrom": 0.053, "structure_from_learned_potential": {"lattice_angstrom": [[9.567, 5.524, 0.0], [-9.567, 5.524, 0.0], [0.0, 0.0, 45.494]], "sites_fractional": [["Ga", 0.9996, 0.4959, 0.6177], ["Ga", 0.1725, 0.8292, 0.6177], ["Ga", 0.0023, 0.9968, 0.6178], ["Ga", 0.1738, 0.3453, 0.6167], ["Ga", 0.3397, 0.6684, 0.6068], ["Ga", 0.3316, 0.1589, 0.6177], ["Ga", 0.5043, 0.4993, 0.6175], ["Ga", 0.6738, 0.8375, 0.6193], ["Ga", 0.508, 0.0029, 0.6181], ["Ga", 0.6643, 0.3279, 0.6174], ["Ga", 0.8321, 0.6609, 0.6184], ["Ga", 0.8447, 0.1691, 0.6165], ["N", 0.1679, 0.6621, 0.6022], ["N", 0.3373, 0.9955, 0.6029], ["N", 0.1686, 0.1703, 0.6042], ["N", 0.3419, 0.5024, 0.601], ["N", 0.5071, 0.8363, 0.6027], ["N", 0.4981, 0.3295, 0.603], ["N", 0.67, 0.6685, 0.6037], ["N", 0.8376, 0.9982, 0.6026], ["N", 0.6736, 0.1663, 0.603], ["N", 0.8333, 0.4964, 0.6034], ["N", 0.0033, 0.8284, 0.6041], ["N", 0.0059, 0.3373, 0.6017], ["Ga", 0.1642, 0.666, 0.5587], ["Ga", 0.334, 0.9995, 0.5601], ["Ga", 0.1668, 0.1668, 0.5606], ["Ga", 0.3343, 0.4975, 0.5582], ["Ga", 0.5041, 0.8369, 0.5589], ["Ga", 0.4997, 0.3325, 0.5602], ["Ga", 0.6674, 0.6673, 0.5606], ["Ga", 0.8341, 0.9997, 0.56], ["Ga", 0.668, 0.1673, 0.5601], ["Ga", 0.8328, 0.4995, 0.5603], ["Ga", 0.9999, 0.8325, 0.5605], ["Ga", 0.0004, 0.3338, 0.5594], ["N", 0.0, 0.5, 0.5456], ["N", 0.1667, 0.8333, 0.5456], ["N", 0.0, 0.0, 0.5456], ["N", 0.1667, 0.3333, 0.5456], ["N", 0.3333, 0.6667, 0.5456], ["N", 0.3333, 0.1667, 0.5456], ["N", 0.5, 0.5, 0.5456], ["N", 0.6667, 0.8333, 0.5456], ["N", 0.5, 0.0, 0.5456], ["N", 0.6667, 0.3333, 0.5456], ["N", 0.8333, 0.6667, 0.5456], ["N", 0.8333, 0.1667, 0.5456], ["Ga", 0.0, 0.5, 0.5026], ["Ga", 0.1667, 0.8333, 0.5026], ["Ga", 0.0, 0.0, 0.5026], ["Ga", 0.1667, 0.3333, 0.5026], ["Ga", 0.3333, 0.6667, 0.5026], ["Ga", 0.3333, 0.1667, 0.5026], ["Ga", 0.5, 0.5, 0.5026], ["Ga", 0.6667, 0.8333, 0.5026], ["Ga", 0.5, 0.0, 0.5026], ["Ga", 0.6667, 0.3333, 0.5026], ["Ga", 0.8333, 0.6667, 0.5026], ["Ga", 0.8333, 0.1667, 0.5026], ["N", 0.1667, 0.6667, 0.4885], ["N", 0.3333, 1.0, 0.4885], ["N", 0.1667, 0.1667, 0.4885], ["N", 0.3333, 0.5, 0.4885], ["N", 0.5, 0.8333, 0.4885], ["N", 0.5, 0.3333, 0.4885], ["N", 0.6667, 0.6667, 0.4885], ["N", 0.8333, 1.0, 0.4885], ["N", 0.6667, 0.1667, 0.4885], ["N", 0.8333, 0.5, 0.4885], ["N", 0.0, 0.8333, 0.4885], ["N", 1.0, 0.3333, 0.4885], ["Ga", 0.1667, 0.6667, 0.4455], ["Ga", 0.3333, 1.0, 0.4455], ["Ga", 0.1667, 0.1667, 0.4455], ["Ga", 0.3333, 0.5, 0.4455], ["Ga", 0.5, 0.8333, 0.4455], ["Ga", 0.5, 0.3333, 0.4455], ["Ga", 0.6667, 0.6667, 0.4455], ["Ga", 0.8333, 1.0, 0.4455], ["Ga", 0.6667, 0.1667, 0.4455], ["Ga", 0.8333, 0.5, 0.4455], ["Ga", 0.0, 0.8333, 0.4455], ["Ga", 1.0, 0.3333, 0.4455], ["N", 0.0, 0.5, 0.4314], ["N", 0.1667, 0.8333, 0.4314], ["N", 0.0, 0.0, 0.4314], ["N", 0.1667, 0.3333, 0.4314], ["N", 0.3333, 0.6667, 0.4314], ["N", 0.3333, 0.1667, 0.4314], ["N", 0.5, 0.5, 0.4314], ["N", 0.6667, 0.8333, 0.4314], ["N", 0.5, 0.0, 0.4314], ["N", 0.6667, 0.3333, 0.4314], ["N", 0.8333, 0.6667, 0.4314], ["N", 0.8333, 0.1667, 0.4314], ["Ga", 0.0, 0.5, 0.3884], ["Ga", 0.1667, 0.8333, 0.3884], ["Ga", 0.0, 0.0, 0.3884], ["Ga", 0.1667, 0.3333, 0.3884], ["Ga", 0.3333, 0.6667, 0.3884], ["Ga", 0.3333, 0.1667, 0.3884], ["Ga", 0.5, 0.5, 0.3884], ["Ga", 0.6667, 0.8333, 0.3884], ["Ga", 0.5, 0.0, 0.3884], ["Ga", 0.6667, 0.3333, 0.3884], ["Ga", 0.8333, 0.6667, 0.3884], ["Ga", 0.8333, 0.1667, 0.3884], ["N", 0.1667, 0.6667, 0.3743], ["N", 0.3333, 1.0, 0.3743], ["N", 0.1667, 0.1667, 0.3743], ["N", 0.3333, 0.5, 0.3743], ["N", 0.5, 0.8333, 0.3743], ["N", 0.5, 0.3333, 0.3743], ["N", 0.6667, 0.6667, 0.3743], ["N", 0.8333, 1.0, 0.3743], ["N", 0.6667, 0.1667, 0.3743], ["N", 0.8333, 0.5, 0.3743], ["N", 0.0, 0.8333, 0.3743], ["N", 1.0, 0.3333, 0.3743], ["H", 0.3333, 1.0, 0.3519], ["H", 0.1667, 0.1667, 0.3519], ["H", 0.3333, 0.5, 0.3519], ["H", 0.5, 0.8333, 0.3519], ["H", 0.6667, 0.6667, 0.3519], ["H", 0.6667, 0.1667, 0.3519], ["H", 0.8333, 0.5, 0.3519], ["H", 0.0, 0.8333, 0.3519], ["H", 1.0, 0.3333, 0.3519], ["Ga", 0.9992, 0.4945, 0.9986], ["Ga", 0.1619, 0.8275, 0.9973], ["Ga", 0.9999, 0.9967, 0.0], ["Ga", 0.1596, 0.3267, 0.0008], ["Ga", 0.3291, 0.6566, 0.0013], ["Ga", 0.3322, 0.1655, 0.0088], ["Ga", 0.4965, 0.5005, 1.0], ["Ga", 0.6737, 0.8438, 0.9993], ["Ga", 0.4971, 0.9968, 0.0013], ["Ga", 0.6564, 0.3304, 0.9981], ["Ga", 0.83, 0.665, 0.9963], ["Ga", 0.8283, 0.1713, 0.0013], ["N", 0.1645, 0.6651, 0.0136], ["N", 0.3271, 0.9947, 0.014], ["N", 0.1643, 0.1632, 0.0153], ["N", 0.3284, 0.4916, 0.0151], ["N", 0.4986, 0.8292, 0.0136], ["N", 0.4967, 0.3353, 0.0154], ["N", 0.6664, 0.6693, 0.0127], ["N", 0.8381, 0.0069, 0.0146], ["N", 0.659, 0.1666, 0.0148], ["N", 0.8289, 0.4964, 0.0114], ["N", 0.9972, 0.828, 0.013], ["N", 0.9975, 0.3325, 0.0153], ["Ga", 0.166, 0.6663, 0.0566], ["Ga", 0.3322, 0.9968, 0.0578], ["Ga", 0.1643, 0.1664, 0.0583], ["Ga", 0.333, 0.4988, 0.0574], ["Ga", 0.5004, 0.8322, 0.0568], ["Ga", 0.502, 0.3357, 0.0582], ["Ga", 0.6677, 0.6677, 0.0561], ["Ga", 0.8339, 0.0009, 0.0571], ["Ga", 0.6661, 0.1673, 0.0572], ["Ga", 0.8332, 0.5, 0.0555], ["Ga", 0.9994, 0.8318, 0.0562], ["Ga", 0.9996, 0.3338, 0.0574], ["N", 0.0, 0.5, 0.0712], ["N", 0.1667, 0.8333, 0.0712], ["N", 0.0, 0.0, 0.0712], ["N", 0.1667, 0.3333, 0.0712], ["N", 0.3333, 0.6667, 0.0712], ["N", 0.3333, 0.1667, 0.0712], ["N", 0.5, 0.5, 0.0712], ["N", 0.6667, 0.8333, 0.0712], ["N", 0.5, 0.0, 0.0712], ["N", 0.6667, 0.3333, 0.0712], ["N", 0.8333, 0.6667, 0.0712], ["N", 0.8333, 0.1667, 0.0712], ["Ga", 0.0, 0.5, 0.1142], ["Ga", 0.1667, 0.8333, 0.1142], ["Ga", 0.0, 0.0, 0.1142], ["Ga", 0.1667, 0.3333, 0.1142], ["Ga", 0.3333, 0.6667, 0.1142], ["Ga", 0.3333, 0.1667, 0.1142], ["Ga", 0.5, 0.5, 0.1142], ["Ga", 0.6667, 0.8333, 0.1142], ["Ga", 0.5, 0.0, 0.1142], ["Ga", 0.6667, 0.3333, 0.1142], ["Ga", 0.8333, 0.6667, 0.1142], ["Ga", 0.8333, 0.1667, 0.1142], ["N", 0.1667, 0.6667, 0.1282], ["N", 0.3333, 1.0, 0.1282], ["N", 0.1667, 0.1667, 0.1282], ["N", 0.3333, 0.5, 0.1282], ["N", 0.5, 0.8333, 0.1282], ["N", 0.5, 0.3333, 0.1282], ["N", 0.6667, 0.6667, 0.1282], ["N", 0.8333, 1.0, 0.1282], ["N", 0.6667, 0.1667, 0.1282], ["N", 0.8333, 0.5, 0.1282], ["N", 0.0, 0.8333, 0.1282], ["N", 1.0, 0.3333, 0.1282], ["Ga", 0.1667, 0.6667, 0.1713], ["Ga", 0.3333, 1.0, 0.1713], ["Ga", 0.1667, 0.1667, 0.1713], ["Ga", 0.3333, 0.5, 0.1713], ["Ga", 0.5, 0.8333, 0.1713], ["Ga", 0.5, 0.3333, 0.1713], ["Ga", 0.6667, 0.6667, 0.1713], ["Ga", 0.8333, 1.0, 0.1713], ["Ga", 0.6667, 0.1667, 0.1713], ["Ga", 0.8333, 0.5, 0.1713], ["Ga", 0.0, 0.8333, 0.1713], ["Ga", 1.0, 0.3333, 0.1713], ["N", 0.0, 0.5, 0.1853], ["N", 0.1667, 0.8333, 0.1853], ["N", 0.0, 0.0, 0.1853], ["N", 0.1667, 0.3333, 0.1853], ["N", 0.3333, 0.6667, 0.1853], ["N", 0.3333, 0.1667, 0.1853], ["N", 0.5, 0.5, 0.1853], ["N", 0.6667, 0.8333, 0.1853], ["N", 0.5, 0.0, 0.1853], ["N", 0.6667, 0.3333, 0.1853], ["N", 0.8333, 0.6667, 0.1853], ["N", 0.8333, 0.1667, 0.1853], ["Ga", 0.0, 0.5, 0.2284], ["Ga", 0.1667, 0.8333, 0.2284], ["Ga", 0.0, 0.0, 0.2284], ["Ga", 0.1667, 0.3333, 0.2284], ["Ga", 0.3333, 0.6667, 0.2284], ["Ga", 0.3333, 0.1667, 0.2284], ["Ga", 0.5, 0.5, 0.2284], ["Ga", 0.6667, 0.8333, 0.2284], ["Ga", 0.5, 0.0, 0.2284], ["Ga", 0.6667, 0.3333, 0.2284], ["Ga", 0.8333, 0.6667, 0.2284], ["Ga", 0.8333, 0.1667, 0.2284], ["N", 0.1667, 0.6667, 0.2424], ["N", 0.3333, 1.0, 0.2424], ["N", 0.1667, 0.1667, 0.2424], ["N", 0.3333, 0.5, 0.2424], ["N", 0.5, 0.8333, 0.2424], ["N", 0.5, 0.3333, 0.2424], ["N", 0.6667, 0.6667, 0.2424], ["N", 0.8333, 1.0, 0.2424], ["N", 0.6667, 0.1667, 0.2424], ["N", 0.8333, 0.5, 0.2424], ["N", 0.0, 0.8333, 0.2424], ["N", 1.0, 0.3333, 0.2424], ["H", 0.3333, 1.0, 0.2648], ["H", 0.1667, 0.1667, 0.2648], ["H", 0.3333, 0.5, 0.2648], ["H", 0.5, 0.8333, 0.2648], ["H", 0.6667, 0.6667, 0.2648], ["H", 0.6667, 0.1667, 0.2648], ["H", 0.8333, 0.5, 0.2648], ["H", 0.0, 0.8333, 0.2648], ["H", 1.0, 0.3333, 0.2648], ["O", 0.5922, 0.3031, 0.9597], ["O", 0.5016, 0.5038, 0.9597], ["O", 0.784, 0.3577, 0.8377], ["Dy", 0.955, 0.3191, 0.7431], ["Dy", 0.1633, 0.7398, 0.7465], ["Dy", 0.8219, 0.4541, 0.6854], ["O", 0.0843, 0.6119, 0.8335], ["O", 0.0238, 0.2942, 0.9059], ["Dy", 0.6853, 0.7713, 0.8121], ["Dy", 0.1587, 0.2372, 0.8765], ["Dy", 0.7189, 0.0651, 0.6851], ["O", 0.2138, 0.3654, 0.785], ["O", 0.0397, 0.7897, 0.8949], ["O", 0.3902, 0.7448, 0.8514], ["O", 0.0677, 0.0337, 0.7708], ["O", 0.6144, 0.9119, 0.7994], ["O", 0.6216, 0.5483, 0.8971], ["O", 0.3263, 0.1299, 0.6576], ["O", 0.5848, 0.2607, 0.8975], ["Dy", 0.045, 0.1651, 0.8059], ["Dy", 0.4129, 0.1192, 0.8655], ["O", 0.88, 0.1459, 0.7758], ["O", 0.8462, 0.8015, 0.7134], ["Dy", 0.1064, 0.9128, 0.8061], ["Dy", 0.3913, 0.354, 0.8115], ["Dy", 0.648, 0.6764, 0.6855], ["O", 0.5282, 0.9993, 0.6581], ["O", 0.2922, 0.1566, 0.9026], ["O", 0.5067, 0.3388, 0.8493], ["O", 0.7074, 0.7538, 0.7657], ["O", 0.5032, 0.7514, 0.9091], ["Zr", 0.174, 0.455, 0.9333], ["Dy", 0.2172, 0.5407, 0.8109], ["Dy", 0.3557, 0.7994, 0.9357], ["Dy", 0.8585, 0.9673, 0.7446], ["O", 0.8883, 0.1803, 0.6556], ["O", 0.9235, 0.9182, 0.8257], ["O", 0.1684, 0.9084, 0.7163], ["Dy", 0.0068, 0.8162, 0.6825], ["Zr", 0.5665, 0.909, 0.8761], ["Dy", 0.1989, 0.7469, 0.869], ["O", 0.7151, 0.8812, 0.9596], ["O", 0.2134, 0.1535, 0.8329], ["O", 0.5019, 0.5003, 0.6578], ["O", 0.674, 0.8086, 0.8629], ["O", 0.3994, 0.9368, 0.8962], ["O", 0.2669, 0.9363, 0.7746], ["Dy", 0.8552, 0.2716, 0.8763], ["Zr", 0.7012, 0.4515, 0.8676], ["O", 0.6544, 0.469, 0.714], ["O", 0.0198, 0.4886, 0.9586], ["Dy", 0.3184, 0.4176, 0.7402], ["O", 0.3204, 0.7133, 0.7785], ["O", 0.1758, 0.6239, 0.9099], ["O", 0.417, 0.3023, 0.7654], ["O", 0.262, 0.2505, 0.7102], ["Zr", 0.9013, 0.53, 0.8081], ["Dy", 0.6418, 0.6895, 0.9365], ["O", 0.494, 0.5773, 0.8202], ["Dy", 0.9084, 0.0937, 0.9366], ["O", 0.6647, 0.9413, 0.7244], ["O", 0.1514, 0.4548, 0.7207], ["O", 0.8211, 0.6463, 0.6596], ["Dy", 0.4707, 0.3514, 0.9242], ["Dy", 0.6042, 0.2768, 0.749], ["Dy", 0.9687, 0.6116, 0.9296], ["O", 0.7433, 0.4553, 0.7779], ["O", 0.2498, 0.4194, 0.8471], ["O", 0.7259, 0.0716, 0.902], ["Dy", 0.5022, 0.7766, 0.7464], ["Dy", 0.8854, 0.8339, 0.8688], ["O", 0.1281, 0.2961, 0.9612], ["O", 0.0165, 0.9918, 0.6581], ["O", 0.1655, 0.8205, 0.956], ["O", 0.9427, 0.1447, 0.7146], ["Dy", 0.6299, 0.1562, 0.9352], ["O", 0.8072, 0.1855, 0.9617], ["O", 0.1827, 0.8021, 0.6578], ["O", 0.0063, 0.5049, 0.6583], ["O", 0.4795, 0.9868, 0.9613], ["O", 0.0267, 0.0091, 0.9603], ["O", 0.9319, 0.1954, 0.842], ["O", 0.9831, 0.7115, 0.7819], ["O", 0.5649, 0.1299, 0.7847], ["Dy", 0.8035, 0.6323, 0.7467], ["O", 0.9895, 0.0172, 0.8987], ["O", 0.8128, 0.626, 0.8423], ["O", 0.5773, 0.0581, 0.8474], ["O", 0.6476, 0.3175, 0.6576], ["Dy", 0.4189, 0.9198, 0.805], ["O", 0.6766, 0.8518, 0.6596], ["Dy", 0.3538, 0.9609, 0.6856], ["Dy", 0.4454, 0.5827, 0.8691], ["Dy", 0.7369, 0.1498, 0.8093], ["O", 0.4776, 0.6056, 0.7202], ["O", 0.8271, 0.6658, 0.9553], ["Dy", 0.133, 0.9688, 0.9256], ["O", 0.8538, 0.4603, 0.8952], ["O", 0.1979, 0.3994, 0.6561], ["O", 0.3284, 0.7705, 0.7133], ["O", 0.9723, 0.6181, 0.7182], ["O", 0.0035, 0.4504, 0.7855], ["O", 0.7733, 0.2796, 0.7179], ["O", 0.2679, 0.9274, 0.8384], ["Dy", 0.4676, 0.3118, 0.6824], ["Dy", 0.2596, 0.0931, 0.7436], ["O", 0.4504, 0.1439, 0.7156], ["Dy", 0.0821, 0.1955, 0.6784], ["Dy", 0.2013, 0.5773, 0.6817], ["O", 0.3167, 0.618, 0.9615], ["O", 0.3152, 0.4246, 0.9068]]}, "structure_after_r2scan": {"lattice_angstrom": [[9.567, 5.524, 0.0], [-9.567, 5.524, 0.0], [0.0, 0.0, 45.494]], "sites_fractional": [["Ga", 0.9998, 0.4979, 0.6178], ["Ga", 0.1729, 0.8316, 0.6177], ["Ga", 0.0033, 0.0002, 0.618], ["Ga", 0.1742, 0.3475, 0.6167], ["Ga", 0.3396, 0.6695, 0.6074], ["Ga", 0.3329, 0.1615, 0.6177], ["Ga", 0.5054, 0.5017, 0.6175], ["Ga", 0.6738, 0.8392, 0.6191], ["Ga", 0.5082, 0.0048, 0.6179], ["Ga", 0.6651, 0.3301, 0.6176], ["Ga", 0.8326, 0.6633, 0.6186], ["Ga", 0.8448, 0.171, 0.6165], ["N", 0.1682, 0.6641, 0.6022], ["N", 0.3378, 0.9977, 0.6028], ["N", 0.1696, 0.1727, 0.6042], ["N", 0.3427, 0.5041, 0.6011], ["N", 0.5069, 0.8377, 0.6027], ["N", 0.4992, 0.3317, 0.603], ["N", 0.6708, 0.6705, 0.6036], ["N", 0.8383, 0.0004, 0.6026], ["N", 0.6741, 0.1685, 0.603], ["N", 0.8338, 0.4988, 0.6034], ["N", 0.0038, 0.8313, 0.6042], ["N", 0.0061, 0.3391, 0.6016], ["Ga", 0.1642, 0.6662, 0.5589], ["Ga", 0.3341, 0.9999, 0.5602], ["Ga", 0.1669, 0.1672, 0.5607], ["Ga", 0.3345, 0.4979, 0.5584], ["Ga", 0.5041, 0.8371, 0.5591], ["Ga", 0.4998, 0.3328, 0.5603], ["Ga", 0.6676, 0.6676, 0.5606], ["Ga", 0.8342, 1.0, 0.5602], ["Ga", 0.6681, 0.1676, 0.5603], ["Ga", 0.8328, 0.4998, 0.5605], ["Ga", 0.9998, 0.8328, 0.5608], ["Ga", 0.0005, 0.3341, 0.5596], ["N", 0.0, 0.5, 0.5456], ["N", 0.1667, 0.8333, 0.5456], ["N", 0.0, 0.0, 0.5456], ["N", 0.1667, 0.3333, 0.5456], ["N", 0.3333, 0.6667, 0.5456], ["N", 0.3333, 0.1667, 0.5456], ["N", 0.5, 0.5, 0.5456], ["N", 0.6667, 0.8333, 0.5456], ["N", 0.5, 0.0, 0.5456], ["N", 0.6667, 0.3333, 0.5456], ["N", 0.8333, 0.6667, 0.5456], ["N", 0.8333, 0.1667, 0.5456], ["Ga", 0.0, 0.5, 0.5026], ["Ga", 0.1667, 0.8333, 0.5026], ["Ga", 0.0, 0.0, 0.5026], ["Ga", 0.1667, 0.3333, 0.5026], ["Ga", 0.3333, 0.6667, 0.5026], ["Ga", 0.3333, 0.1667, 0.5026], ["Ga", 0.5, 0.5, 0.5026], ["Ga", 0.6667, 0.8333, 0.5026], ["Ga", 0.5, 0.0, 0.5026], ["Ga", 0.6667, 0.3333, 0.5026], ["Ga", 0.8333, 0.6667, 0.5026], ["Ga", 0.8333, 0.1667, 0.5026], ["N", 0.1667, 0.6667, 0.4885], ["N", 0.3333, 1.0, 0.4885], ["N", 0.1667, 0.1667, 0.4885], ["N", 0.3333, 0.5, 0.4885], ["N", 0.5, 0.8333, 0.4885], ["N", 0.5, 0.3333, 0.4885], ["N", 0.6667, 0.6667, 0.4885], ["N", 0.8333, 1.0, 0.4885], ["N", 0.6667, 0.1667, 0.4885], ["N", 0.8333, 0.5, 0.4885], ["N", 0.0, 0.8333, 0.4885], ["N", 1.0, 0.3333, 0.4885], ["Ga", 0.1667, 0.6667, 0.4455], ["Ga", 0.3333, 1.0, 0.4455], ["Ga", 0.1667, 0.1667, 0.4455], ["Ga", 0.3333, 0.5, 0.4455], ["Ga", 0.5, 0.8333, 0.4455], ["Ga", 0.5, 0.3333, 0.4455], ["Ga", 0.6667, 0.6667, 0.4455], ["Ga", 0.8333, 1.0, 0.4455], ["Ga", 0.6667, 0.1667, 0.4455], ["Ga", 0.8333, 0.5, 0.4455], ["Ga", 0.0, 0.8333, 0.4455], ["Ga", 1.0, 0.3333, 0.4455], ["N", 0.0, 0.5, 0.4314], ["N", 0.1667, 0.8333, 0.4314], ["N", 0.0, 0.0, 0.4314], ["N", 0.1667, 0.3333, 0.4314], ["N", 0.3333, 0.6667, 0.4314], ["N", 0.3333, 0.1667, 0.4314], ["N", 0.5, 0.5, 0.4314], ["N", 0.6667, 0.8333, 0.4314], ["N", 0.5, 0.0, 0.4314], ["N", 0.6667, 0.3333, 0.4314], ["N", 0.8333, 0.6667, 0.4314], ["N", 0.8333, 0.1667, 0.4314], ["Ga", 0.0, 0.5, 0.3884], ["Ga", 0.1667, 0.8333, 0.3884], ["Ga", 0.0, 0.0, 0.3884], ["Ga", 0.1667, 0.3333, 0.3884], ["Ga", 0.3333, 0.6667, 0.3884], ["Ga", 0.3333, 0.1667, 0.3884], ["Ga", 0.5, 0.5, 0.3884], ["Ga", 0.6667, 0.8333, 0.3884], ["Ga", 0.5, 0.0, 0.3884], ["Ga", 0.6667, 0.3333, 0.3884], ["Ga", 0.8333, 0.6667, 0.3884], ["Ga", 0.8333, 0.1667, 0.3884], ["N", 0.1667, 0.6667, 0.3743], ["N", 0.3333, 1.0, 0.3743], ["N", 0.1667, 0.1667, 0.3743], ["N", 0.3333, 0.5, 0.3743], ["N", 0.5, 0.8333, 0.3743], ["N", 0.5, 0.3333, 0.3743], ["N", 0.6667, 0.6667, 0.3743], ["N", 0.8333, 1.0, 0.3743], ["N", 0.6667, 0.1667, 0.3743], ["N", 0.8333, 0.5, 0.3743], ["N", 0.0, 0.8333, 0.3743], ["N", 1.0, 0.3333, 0.3743], ["H", 0.3333, 1.0, 0.3519], ["H", 0.1667, 0.1667, 0.3519], ["H", 0.3333, 0.5, 0.3519], ["H", 0.5, 0.8333, 0.3519], ["H", 0.6667, 0.6667, 0.3519], ["H", 0.6667, 0.1667, 0.3519], ["H", 0.8333, 0.5, 0.3519], ["H", 0.0, 0.8333, 0.3519], ["H", 1.0, 0.3333, 0.3519], ["Ga", 0.9986, 0.4952, 0.9983], ["Ga", 0.1605, 0.8278, 0.997], ["Ga", 0.9992, 0.9971, 0.9996], ["Ga", 0.1587, 0.3269, 0.0004], ["Ga", 0.3285, 0.6568, 0.0008], ["Ga", 0.3323, 0.1664, 0.0083], ["Ga", 0.4954, 0.5004, 0.9997], ["Ga", 0.6731, 0.8444, 0.9987], ["Ga", 0.4959, 0.9967, 0.0011], ["Ga", 0.655, 0.3302, 0.9978], ["Ga", 0.8284, 0.6653, 0.996], ["Ga", 0.8275, 0.172, 0.0007], ["N", 0.1643, 0.6657, 0.0134], ["N", 0.3262, 0.9949, 0.0139], ["N", 0.1638, 0.1636, 0.015], ["N", 0.3274, 0.4918, 0.0149], ["N", 0.498, 0.8293, 0.0135], ["N", 0.4968, 0.3361, 0.0153], ["N", 0.6654, 0.6698, 0.0125], ["N", 0.8374, 0.0075, 0.0142], ["N", 0.6582, 0.1667, 0.0146], ["N", 0.828, 0.4968, 0.0112], ["N", 0.996, 0.8283, 0.0127], ["N", 0.9966, 0.3328, 0.015], ["Ga", 0.1659, 0.6664, 0.0563], ["Ga", 0.3319, 0.9968, 0.0576], ["Ga", 0.1642, 0.1665, 0.058], ["Ga", 0.3328, 0.4988, 0.0572], ["Ga", 0.5003, 0.8322, 0.0566], ["Ga", 0.5021, 0.336, 0.0581], ["Ga", 0.6676, 0.6679, 0.0559], ["Ga", 0.8338, 0.0012, 0.0568], ["Ga", 0.666, 0.1674, 0.057], ["Ga", 0.833, 0.5001, 0.0553], ["Ga", 0.9992, 0.8318, 0.0559], ["Ga", 0.9994, 0.3338, 0.0572], ["N", 0.0, 0.5, 0.0712], ["N", 0.1667, 0.8333, 0.0712], ["N", 0.0, 0.0, 0.0712], ["N", 0.1667, 0.3333, 0.0712], ["N", 0.3333, 0.6667, 0.0712], ["N", 0.3333, 0.1667, 0.0712], ["N", 0.5, 0.5, 0.0712], ["N", 0.6667, 0.8333, 0.0712], ["N", 0.5, 0.0, 0.0712], ["N", 0.6667, 0.3333, 0.0712], ["N", 0.8333, 0.6667, 0.0712], ["N", 0.8333, 0.1667, 0.0712], ["Ga", 0.0, 0.5, 0.1142], ["Ga", 0.1667, 0.8333, 0.1142], ["Ga", 0.0, 0.0, 0.1142], ["Ga", 0.1667, 0.3333, 0.1142], ["Ga", 0.3333, 0.6667, 0.1142], ["Ga", 0.3333, 0.1667, 0.1142], ["Ga", 0.5, 0.5, 0.1142], ["Ga", 0.6667, 0.8333, 0.1142], ["Ga", 0.5, 0.0, 0.1142], ["Ga", 0.6667, 0.3333, 0.1142], ["Ga", 0.8333, 0.6667, 0.1142], ["Ga", 0.8333, 0.1667, 0.1142], ["N", 0.1667, 0.6667, 0.1282], ["N", 0.3333, 1.0, 0.1282], ["N", 0.1667, 0.1667, 0.1282], ["N", 0.3333, 0.5, 0.1282], ["N", 0.5, 0.8333, 0.1282], ["N", 0.5, 0.3333, 0.1282], ["N", 0.6667, 0.6667, 0.1282], ["N", 0.8333, 1.0, 0.1282], ["N", 0.6667, 0.1667, 0.1282], ["N", 0.8333, 0.5, 0.1282], ["N", 0.0, 0.8333, 0.1282], ["N", 1.0, 0.3333, 0.1282], ["Ga", 0.1667, 0.6667, 0.1713], ["Ga", 0.3333, 1.0, 0.1713], ["Ga", 0.1667, 0.1667, 0.1713], ["Ga", 0.3333, 0.5, 0.1713], ["Ga", 0.5, 0.8333, 0.1713], ["Ga", 0.5, 0.3333, 0.1713], ["Ga", 0.6667, 0.6667, 0.1713], ["Ga", 0.8333, 1.0, 0.1713], ["Ga", 0.6667, 0.1667, 0.1713], ["Ga", 0.8333, 0.5, 0.1713], ["Ga", 0.0, 0.8333, 0.1713], ["Ga", 1.0, 0.3333, 0.1713], ["N", 0.0, 0.5, 0.1853], ["N", 0.1667, 0.8333, 0.1853], ["N", 0.0, 0.0, 0.1853], ["N", 0.1667, 0.3333, 0.1853], ["N", 0.3333, 0.6667, 0.1853], ["N", 0.3333, 0.1667, 0.1853], ["N", 0.5, 0.5, 0.1853], ["N", 0.6667, 0.8333, 0.1853], ["N", 0.5, 0.0, 0.1853], ["N", 0.6667, 0.3333, 0.1853], ["N", 0.8333, 0.6667, 0.1853], ["N", 0.8333, 0.1667, 0.1853], ["Ga", 0.0, 0.5, 0.2284], ["Ga", 0.1667, 0.8333, 0.2284], ["Ga", 0.0, 0.0, 0.2284], ["Ga", 0.1667, 0.3333, 0.2284], ["Ga", 0.3333, 0.6667, 0.2284], ["Ga", 0.3333, 0.1667, 0.2284], ["Ga", 0.5, 0.5, 0.2284], ["Ga", 0.6667, 0.8333, 0.2284], ["Ga", 0.5, 0.0, 0.2284], ["Ga", 0.6667, 0.3333, 0.2284], ["Ga", 0.8333, 0.6667, 0.2284], ["Ga", 0.8333, 0.1667, 0.2284], ["N", 0.1667, 0.6667, 0.2424], ["N", 0.3333, 1.0, 0.2424], ["N", 0.1667, 0.1667, 0.2424], ["N", 0.3333, 0.5, 0.2424], ["N", 0.5, 0.8333, 0.2424], ["N", 0.5, 0.3333, 0.2424], ["N", 0.6667, 0.6667, 0.2424], ["N", 0.8333, 1.0, 0.2424], ["N", 0.6667, 0.1667, 0.2424], ["N", 0.8333, 0.5, 0.2424], ["N", 0.0, 0.8333, 0.2424], ["N", 1.0, 0.3333, 0.2424], ["H", 0.3333, 1.0, 0.2648], ["H", 0.1667, 0.1667, 0.2648], ["H", 0.3333, 0.5, 0.2648], ["H", 0.5, 0.8333, 0.2648], ["H", 0.6667, 0.6667, 0.2648], ["H", 0.6667, 0.1667, 0.2648], ["H", 0.8333, 0.5, 0.2648], ["H", 0.0, 0.8333, 0.2648], ["H", 1.0, 0.3333, 0.2648], ["O", 0.5879, 0.3003, 0.9594], ["O", 0.4979, 0.5014, 0.9594], ["O", 0.7788, 0.3573, 0.8376], ["Dy", 0.9506, 0.3198, 0.7436], ["Dy", 0.1623, 0.7456, 0.7466], ["Dy", 0.8216, 0.4586, 0.6859], ["O", 0.0807, 0.6119, 0.8335], ["O", 0.0217, 0.2943, 0.9056], ["Dy", 0.6812, 0.7726, 0.8117], ["Dy", 0.1575, 0.2379, 0.8766], ["Dy", 0.7175, 0.0705, 0.6854], ["O", 0.2102, 0.3675, 0.7846], ["O", 0.0343, 0.7888, 0.8945], ["O", 0.3839, 0.7433, 0.8509], ["O", 0.0647, 0.0371, 0.7708], ["O", 0.6105, 0.9127, 0.7985], ["O", 0.6166, 0.5482, 0.8966], ["O", 0.3293, 0.1341, 0.6575], ["O", 0.5837, 0.2611, 0.897], ["Dy", 0.0424, 0.169, 0.8061], ["Dy", 0.409, 0.1188, 0.8653], ["O", 0.8751, 0.1459, 0.7758], ["O", 0.846, 0.8059, 0.7134], ["Dy", 0.1028, 0.9158, 0.8062], ["Dy", 0.3871, 0.3553, 0.8114], ["Dy", 0.6475, 0.6807, 0.686], ["O", 0.5287, 0.0051, 0.6579], ["O", 0.2893, 0.1563, 0.9022], ["O", 0.5017, 0.3395, 0.8494], ["O", 0.7012, 0.7538, 0.7649], ["O", 0.4969, 0.7502, 0.9087], ["Zr", 0.1715, 0.4553, 0.933], ["Dy", 0.2149, 0.5432, 0.8109], ["Dy", 0.3502, 0.7991, 0.9354], ["Dy", 0.8544, 0.9689, 0.745], ["O", 0.8873, 0.1823, 0.6555], ["O", 0.9178, 0.9194, 0.8253], ["O", 0.1685, 0.9131, 0.7163], ["Dy", 0.0064, 0.821, 0.6827], ["Zr", 0.5607, 0.9083, 0.8761], ["Dy", 0.1934, 0.7468, 0.8689], ["O", 0.712, 0.8808, 0.959], ["O", 0.2098, 0.1537, 0.8325], ["O", 0.5046, 0.5043, 0.6576], ["O", 0.6673, 0.8079, 0.8624], ["O", 0.3959, 0.9373, 0.896], ["O", 0.2643, 0.9401, 0.7745], ["Dy", 0.8518, 0.2724, 0.8766], ["Zr", 0.6976, 0.4515, 0.8674], ["O", 0.655, 0.4746, 0.7139], ["O", 0.0182, 0.49, 0.9583], ["Dy", 0.3153, 0.42, 0.7402], ["O", 0.3161, 0.7153, 0.7781], ["O", 0.1715, 0.6236, 0.9098], ["O", 0.4156, 0.3068, 0.7649], ["O", 0.2613, 0.2543, 0.71], ["Zr", 0.8985, 0.5312, 0.8083], ["Dy", 0.6342, 0.6872, 0.9361], ["O", 0.4888, 0.5791, 0.8194], ["Dy", 0.9061, 0.0934, 0.9361], ["O", 0.6612, 0.9402, 0.7237], ["O", 0.1453, 0.4512, 0.72], ["O", 0.8212, 0.6504, 0.6596], ["Dy", 0.4688, 0.3507, 0.9236], ["Dy", 0.6014, 0.2796, 0.7495], ["Dy", 0.9646, 0.6124, 0.9294], ["O", 0.7425, 0.4584, 0.7776], ["O", 0.2465, 0.4175, 0.8463], ["O", 0.7225, 0.0712, 0.9014], ["Dy", 0.4987, 0.7773, 0.7463], ["Dy", 0.8785, 0.8336, 0.8684], ["O", 0.1268, 0.2967, 0.9608], ["O", 0.0184, 0.9983, 0.6583], ["O", 0.162, 0.8206, 0.9556], ["O", 0.938, 0.1459, 0.7148], ["Dy", 0.626, 0.1535, 0.9349], ["O", 0.8049, 0.1859, 0.9611], ["O", 0.1827, 0.8065, 0.6578], ["O", 0.0046, 0.5078, 0.6582], ["O", 0.4771, 0.9853, 0.9612], ["O", 0.0237, 0.0087, 0.9597], ["O", 0.9257, 0.1961, 0.8418], ["O", 0.9814, 0.714, 0.7818], ["O", 0.5599, 0.1304, 0.7846], ["Dy", 0.8033, 0.6364, 0.7468], ["O", 0.9871, 0.0177, 0.898], ["O", 0.808, 0.6261, 0.842], ["O", 0.5689, 0.0545, 0.8467], ["O", 0.6482, 0.3219, 0.6577], ["Dy", 0.4144, 0.9201, 0.8051], ["O", 0.6747, 0.8535, 0.6593], ["Dy", 0.3534, 0.964, 0.6859], ["Dy", 0.4415, 0.5832, 0.8686], ["Dy", 0.7319, 0.149, 0.8096], ["O", 0.4721, 0.6073, 0.7193], ["O", 0.8219, 0.6646, 0.955], ["Dy", 0.1288, 0.968, 0.9248], ["O", 0.8515, 0.4624, 0.8949], ["O", 0.1972, 0.404, 0.6558], ["O", 0.3259, 0.7729, 0.7131], ["O", 0.9722, 0.624, 0.7179], ["O", 0.0004, 0.4505, 0.7857], ["O", 0.7706, 0.282, 0.7178], ["O", 0.2629, 0.9273, 0.8384], ["Dy", 0.4679, 0.3159, 0.6829], ["Dy", 0.2574, 0.0967, 0.7439], ["O", 0.4492, 0.1476, 0.7156], ["Dy", 0.0806, 0.201, 0.679], ["Dy", 0.1982, 0.5794, 0.6822], ["O", 0.3173, 0.6192, 0.9609], ["O", 0.3125, 0.4243, 0.9062]]}, "definitions": "The barrier for holes is the channel's valence edge less the insulator's, and that for electrons is the insulator's conduction edge less the channel's. By our own rule, the glass's valence edge passes over one filled level for every 20 anions, which in oxides usually puts it 0.2 to 0.7 eV under the highest, and with nitrogen can put it further. Its conduction edge passes over up to as many empty levels that are spread over fewer than ten atoms.", "run_times": ["r²SCAN and HSE06 on the channel's crystal in our DFT code (4 atoms): 11 s on 16 vCPUs (Intel Xeon).", "melt, quench and vibrations of the glass with PET-MAD, 6 runs (97 atoms): 783 to 2,592 s each on 4 vCPUs (AMD EPYC, Intel Xeon).", "r²SCAN relaxation of the glass in our DFT code, 6 runs (97 atoms): 137 to 662 s each on 16 vCPUs (AMD EPYC, Intel Xeon).", "levels of the glass in our DFT code, once with HSE06 and twice with dielectric-dependent PBE0, 6 runs (97 atoms): 318 to 1,573 s each on 16 vCPUs (Intel Xeon).", "melt and quench of the insulator on the channel with PET-MAD, 10 runs (279 atoms): 537 to 4,235 s each on 16 vCPUs (AMD EPYC, Intel Xeon).", "r²SCAN relaxation of the stack in our DFT code, 10 runs (369 atoms): 429 to 1,408 s each on 16 vCPUs (Intel Xeon)."]}